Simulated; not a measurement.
{"formula": "Ca3Ag(CO3)4", "space_group": "C2", "property": "phonon spectrum", "method": {"name": "harmonic phonons by finite displacements in r²SCAN", "program": "Our DFT code for the forces and phonopy 4.13 for the interpolation, with our own scripts for the force constants and sums", "known_error": "In our tests of r²SCAN, 11 of 136 crystals with a measured structure had an imaginary mode, and in 7 crystals whose lowest mode was at 20i to 73i cm⁻¹, VASP's lay within 9 cm⁻¹ of it."}, "notes": ["The force constants are from frozen waves at 6 distinct wavevectors, on a superlattice that is at least 12 Å across.", "The electrons are smeared by 0.15 eV, which weakens any anomaly that comes from the Fermi surface.", "The zone's boundary is listed only where a wave doubles the cell.", "The k-points can move a metal's low modes far: in our tests a denser mesh raised one by half in one metal, and made a large imaginary one real in another.", "The spectrum is that of this magnetic state, and weak moments that the real metal lacks could hide an instability.", "The dispersion's lines are in the reciprocal axes of the conventional cell, and run from Γ up to the wave that doubles the primitive cell. A point with * is interpolated, which is least sure for the lowest branches, and can make a real mode imaginary.", "A negative frequency is an imaginary one.", "Wavevectors q are in the reciprocal axes of the conventional cell. After ≡ comes the shortest equivalent one.", "The remaining notes are on the crystal's structure and ground state.", "Without a U, r²SCAN can turn an insulating oxide or halide with moments into a metal.", "r²SCAN can give a metal moments that are too large, or that the real one lacks, and can choose the wrong order."], "caution": "Some of these results are doubtful; see the notes after them.", "structure": {"cell": {"a": 8.142, "b": 10.087, "c": 6.53, "beta": 109.71}, "sites": [["Ag", "2a", 0, 0, 0], ["Ca", "2a", 0, 0.4932, 0], ["Ca", "4c", 0.2382, 0.7807, 0.5257], ["C", "2b", 0, 0.0414, 0.5], ["C", "2b", 0, 0.5172, 0.5], ["C", "4c", 0.2407, 0.7509, 0.0216], ["O", "2b", 0, 0.6442, 0.5], ["O", "2b", 0, 0.9147, 0.5], ["O", "4c", 0.0593, 0.4534, 0.3699], ["O", "4c", 0.0704, 0.1049, 0.3809], ["O", "4c", 0.173, 0.8104, 0.1495], ["O", "4c", 0.1988, 0.3177, 0.1016], ["O", "4c", 0.2436, 0.6237, 0.0216]], "relaxed_in": "r²SCAN", "starting_structure": "a calculated one from the Alexandria database"}, "values": {"has_imaginary_modes": true, "most_imaginary_frequency_cm-1": -114, "most_imaginary_at": "q = (1, 0, 0) ≡ (0, 1, 0)", "highest_frequency_cm-1": 1554, "optical_frequencies_at_gamma_cm-1": [-53, 12, 46, 50, 71, 75, 78, 101, 107, 112, 115, 123, 123, 136, 151, 151, 184, 185, 194, 215, 221, 233, 251, 261, 296, 300, 308, 311, 312, 320, 321, 329, 336, 647, 647, 656, 683, 690, 694, 710, 714, 839, 842, 844, 864, 1073, 1073, 1092, 1117, 1353, 1364, 1400, 1433, 1457, 1474, 1475, 1488], "frequencies_at_zone_boundary_cm-1": {"q = (1, 0, 0) ≡ (0, 1, 0)": [-114, 11, 18, 46, 56, 63, 79, 82, 93, 105, 107, 115, 119, 138, 146, 155, 160, 170, 173, 181, 205, 224, 231, 242, 248, 255, 265, 266, 269, 272, 285, 301, 303, 318, 322, 335, 650, 653, 654, 683, 686, 690, 708, 712, 840, 843, 844, 864, 1069, 1073, 1075, 1118, 1340, 1342, 1395, 1431, 1448, 1472, 1476, 1551], "q = (1/2, 1/2, 0)": [-100, 27, 47, 49, 57, 64, 76, 79, 86, 97, 104, 109, 116, 126, 129, 134, 148, 166, 174, 178, 186, 202, 208, 243, 249, 257, 263, 273, 276, 287, 303, 305, 315, 318, 332, 338, 647, 652, 654, 684, 685, 693, 709, 713, 841, 842, 844, 864, 1069, 1077, 1079, 1117, 1340, 1358, 1400, 1432, 1454, 1463, 1492, 1513], "q = (1/2, 1/2, 1/2)": [-98, -43, 35, 51, 51, 70, 76, 86, 100, 105, 110, 124, 127, 135, 147, 158, 160, 168, 171, 187, 210, 224, 227, 237, 249, 254, 261, 265, 270, 272, 282, 305, 312, 317, 323, 338, 647, 651, 655, 683, 685, 689, 708, 712, 840, 842, 844, 864, 1069, 1073, 1075, 1118, 1341, 1354, 1393, 1433, 1451, 1468, 1478, 1546], "q = (1, 0, 1/2) ≡ (0, 1, 1/2)": [-96, -71, 28, 56, 69, 80, 86, 92, 98, 101, 106, 130, 132, 138, 160, 171, 172, 179, 189, 193, 205, 227, 233, 246, 251, 255, 257, 262, 265, 272, 284, 285, 308, 313, 316, 327, 649, 654, 654, 680, 685, 689, 707, 711, 840, 841, 844, 864, 1067, 1071, 1072, 1118, 1339, 1341, 1389, 1425, 1449, 1451, 1529, 1540], "q = (0, 0, 1/2)": [-66, -25, 43, 52, 57, 64, 70, 88, 89, 98, 107, 109, 114, 127, 135, 136, 145, 167, 179, 183, 191, 201, 209, 238, 238, 253, 263, 274, 275, 288, 308, 313, 315, 319, 334, 337, 645, 649, 655, 683, 688, 689, 709, 713, 841, 842, 844, 864, 1069, 1078, 1081, 1117, 1357, 1360, 1392, 1430, 1459, 1467, 1486, 1508]}, "dispersion_cm-1": {"(ζ, 0, 0)": {"ζ = 0": [-53, 0, 0, 0, 13, 46, 50, 71, 75, 78, 101, 107, 112, 115, 123, 123, 136, 151, 151, 184, 185, 194, 215, 221, 233, 251, 261, 296, 300, 308, 311, 312, 320, 321, 329, 336, 647, 647, 656, 683, 690, 694, 710, 714, 839, 842, 844, 864, 1073, 1073, 1092, 1117, 1353, 1364, 1400, 1433, 1457, 1474, 1475, 1488], "ζ = 1/2*": [-88, 28, 44, 47, 65, 69, 84, 95, 97, 101, 107, 108, 110, 113, 131, 134, 141, 156, 169, 184, 189, 197, 201, 234, 244, 250, 256, 286, 291, 298, 300, 306, 308, 322, 331, 335, 647, 651, 654, 683, 688, 692, 708, 714, 841, 841, 844, 864, 1069, 1074, 1083, 1117, 1346, 1352, 1401, 1431, 1452, 1467, 1483, 1520], "ζ = 1": [-114, 11, 18, 46, 56, 63, 79, 82, 93, 105, 107, 115, 119, 138, 146, 155, 160, 170, 173, 181, 205, 224, 231, 242, 248, 255, 265, 266, 269, 272, 285, 301, 303, 318, 322, 335, 650, 653, 654, 683, 686, 690, 708, 712, 840, 843, 844, 864, 1069, 1073, 1075, 1118, 1340, 1342, 1395, 1431, 1448, 1472, 1476, 1551]}, "(0, ζ, 0)": {"ζ = 0": [-53, 0, 0, 0, 13, 46, 50, 71, 75, 78, 101, 107, 112, 115, 123, 123, 136, 151, 151, 184, 185, 194, 215, 221, 233, 251, 261, 296, 300, 308, 311, 312, 320, 321, 329, 336, 647, 647, 656, 683, 690, 694, 710, 714, 839, 842, 844, 864, 1073, 1073, 1092, 1117, 1353, 1364, 1400, 1433, 1457, 1474, 1475, 1488], "ζ = 1/2*": [-86, 18, 37, 41, 57, 68, 75, 81, 91, 99, 104, 111, 113, 124, 132, 141, 153, 157, 157, 174, 188, 211, 214, 223, 237, 253, 256, 286, 292, 297, 303, 305, 308, 318, 332, 334, 649, 649, 654, 684, 687, 693, 709, 713, 840, 843, 844, 864, 1071, 1074, 1083, 1117, 1347, 1351, 1397, 1434, 1454, 1468, 1474, 1523], "ζ = 1": [-114, 11, 18, 46, 56, 63, 79, 82, 93, 105, 107, 115, 119, 138, 146, 155, 160, 170, 173, 181, 205, 224, 231, 242, 248, 255, 265, 266, 269, 272, 285, 301, 303, 318, 322, 335, 650, 653, 654, 683, 686, 690, 708, 712, 840, 843, 844, 864, 1069, 1073, 1075, 1118, 1340, 1342, 1395, 1431, 1448, 1472, 1476, 1551]}, "(0, 0, ζ)": {"ζ = 0": [-53, 0, 0, 0, 13, 46, 50, 71, 75, 78, 101, 107, 112, 115, 123, 123, 136, 151, 151, 184, 185, 194, 215, 221, 233, 251, 261, 296, 300, 308, 311, 312, 320, 321, 329, 336, 647, 647, 656, 683, 690, 694, 710, 714, 839, 842, 844, 864, 1073, 1073, 1092, 1117, 1353, 1364, 1400, 1433, 1457, 1474, 1475, 1488], "ζ = 1/4*": [-51, -26, 27, 36, 49, 58, 68, 76, 84, 98, 107, 112, 112, 118, 127, 131, 143, 147, 170, 171, 191, 199, 204, 232, 238, 245, 262, 289, 290, 302, 309, 312, 316, 321, 332, 337, 645, 648, 655, 683, 689, 691, 709, 714, 840, 842, 844, 864, 1070, 1075, 1088, 1117, 1354, 1362, 1395, 1431, 1458, 1470, 1481, 1498], "ζ = 1/2": [-66, -25, 43, 52, 57, 64, 70, 88, 89, 98, 107, 109, 114, 127, 135, 136, 145, 167, 179, 183, 191, 201, 209, 238, 238, 253, 263, 274, 275, 288, 308, 313, 315, 319, 334, 337, 645, 649, 655, 683, 688, 689, 709, 713, 841, 842, 844, 864, 1069, 1078, 1081, 1117, 1357, 1360, 1392, 1430, 1459, 1467, 1486, 1508]}}, "density_of_states": {"bin_width_cm-1": 100, "percent_of_modes": [12, 20, 16, 9, 0, 0, 10, 3, 7, 0, 5, 2, 0, 5, 7, 2], "percent_imaginary": 2.9}, "mean_frequency_cm-1": null, "zero_point_energy_meV_per_atom": null, "vibrational_entropy_J_per_K_mol_atoms": null, "isochoric_heat_capacity_J_per_K_mol_atoms": null}, "ground_state": {"method": "r²SCAN", "program": "our DFT code", "energy_above_hull_meV_per_atom": 43, "magnetic_order": "ferromagnetic"}, "notes_on_the_results": {"notes": ["The imaginary modes weren't calculated again with more k-points, although too few can make one where the bands are steep.", "There are imaginary modes at 6 of the 6 wavevectors that were calculated. The lowest calculated mode is 114i cm⁻¹ at the zone-boundary point q = (1, 0, 0) ≡ (0, 1, 0). It has 51% of its kinetic energy on O and 43% on Ag. O moves furthest. So in r²SCAN the crystal would distort at 0 K, but that functional can invent such a mode in a magnetic metal. In our test it gave a stable ferromagnet (hcp Co) a mode of about 250i cm⁻¹ in two codes, where PBEsol has a real one at 266 cm⁻¹.", "The sums over the modes don't count as values, since they need every mode to be real. With every imaginary mode, which is 2.9% of all, taken as a real one of the same size, the sums over the zone give a mean frequency of 518 cm⁻¹, a zero-point energy of 96.4 meV per atom, and at 298 K an entropy of 21.1 and a heat capacity of 16.2 J/(K·mol of atoms). The lowest gap in the spectrum runs from 340 to 645 cm⁻¹.", "It's calculated as a metal, without LO–TO splitting, so if the real crystal has a gap, the top of each band of modes may be too low.", "The forces are those of its calculated ferromagnetic order at 0 K.", "The remaining notes are on the crystal's structure and ground state.", "The crystal's relaxation began in space group R32 with 20 atoms in the primitive cell, and didn't keep that symmetry."]}, "run_times": {"this_property": ["Our DFT code, r²SCAN single point, 282 runs (spin-polarised): from 26 s (20 atoms, 192 k-points) to 2.8 min (40 atoms, 96 k-points) on 16 vCPUs (AMD EPYC), summing to 5.5 h.", "phonopy, phonon spectrum and thermal properties from given force constants (20 atoms): 2 s on 4 vCPUs (Intel Xeon).", "phonopy, phonon density of states from given force constants (20 atoms): 2 s on 4 vCPUs (Intel Xeon).", "phonopy, phonon dispersion from given force constants (20 atoms): 1 s on 4 vCPUs (Intel Xeon).", "Together these used 88 vCPU-hours."]}}